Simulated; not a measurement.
{"formula": "MgAg6In2", "space_group": "P4_2/mnm", "property": "electric field gradients and quadrupole couplings", "method": {"name": "r²SCAN", "program": "dft", "known_error": "In our tests on 74 crystals, 83 quadrupole couplings of various elements lay typically 10% from the measured ones, and within 25% four times in five, though small ones can be far off."}, "notes": ["The gradients are for atoms at rest. Vzz is the tensor's principal value of largest size. A coupling is the size of eQVzz/h, for the isotope's tabulated quadrupole moment Q (Stone, IAEA, INDC(NDS)-0833, 2021). A site's number counts its element's sites in the structure's order.", "Spin–orbit coupling is left out, which can move the gradients at and beside In. In our tests it moved some heavy elements' by next to nothing, and Bi's in Bi₂Se₃ by over half."], "caution": "Some of these results are doubtful; see the notes after them.", "values": {"sites": {"Mg": {"Vzz_1e21_V_per_m2": 0.24, "asymmetry": 0.52, "isotope": "25Mg", "quadrupole_coupling_size_MHz": 1.14, "highest_NQR_line_MHz": 0.327}, "Ag1": {"Vzz_1e21_V_per_m2": 1.37, "asymmetry": 0.91}, "Ag2": {"Vzz_1e21_V_per_m2": 1.85, "asymmetry": 0.55}, "In": {"Vzz_1e21_V_per_m2": 0.48, "asymmetry": 0.06, "Vzz_axis": "at right angles to c", "isotope": "115In", "quadrupole_coupling_size_MHz": 8.99, "highest_NQR_line_MHz": 1.5}}}, "structure": {"cell": {"a": 8.741, "c": 4.343}, "sites": [["Mg", "2a", 0, 0, 0], ["Ag", "4f", 0.3433, 0.3433, 0], ["Ag", "8i", 0.0088, 0.3338, 0], ["In", "4g", 0.3201, 0.6799, 0]], "relaxed_in": "r²SCAN", "starting_structure": "a calculated one from the Alexandria database"}, "ground_state": {"method": "r²SCAN", "program": "dft", "energy_above_hull_meV_per_atom": 15, "magnetic_order": "none"}, "notes_on_the_results": {"notes": ["At In, a coarser mesh of k-points changes the gradient by 22%.", "Among the atoms of In, Vzz lies along 2 different directions.", "By Löwdin's projections, In's p orbital along the axis of Vzz holds 0.98 electrons, and the two across it 1.01 each on average. These counts move charge from anions to cations, so they compare only between sites with like neighbours, and to about 0.03 electron. In our tests an imbalance of under 0.2 electron followed the gradient poorly.", "At Mg, Ag1 and Ag2, a coarser mesh of k-points may change the gradient by up to a quarter, or by 0.04 × 10²¹ V/m² where it is small.", "Where the asymmetry is near 1, Vzz's sign and axis say little."]}, "run_times": {"this_property": ["r²SCAN single point with electric field gradients (18 atoms, 576 k-points): 39 s on 16 vCPUs (Intel Xeon).", "r²SCAN single point with electric field gradients (18 atoms, 256 k-points): 74 s on 4 vCPUs (Intel Xeon).", "r²SCAN single point (18 atoms, 256 k-points): 1.8 min on 4 vCPUs (Intel Xeon).", "Together these used 23 vCPU-minutes."]}}